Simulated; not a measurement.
{"formula": "La2W2O9", "space_group": "P-1", "property": "surface energy and band edges", "of": {"face": "(0 0 1)", "termination": "O, with O at 0.51 Å and O at 0.97 Å beneath it as cut"}, "method": {"name": "r²SCAN on a slab, with HSE06 for the band edges that are marked so", "program": "dft", "known_error": "In our tests on ten faces, ionisation energies were on average 0.4 eV off in HSE06 and 0.8 in r²SCAN, and up to 1.1 and 1.7 too low (MgO), and seven faces' affinities 0.3 and 0.4 eV off on average, and up to 0.9 and 1.2; the surface energy is untested."}, "notes": ["The cut parts a slightly buckled plane of atoms, and a face that ends in the whole plane can have very different values.", "The cut breaks 15.6 La–O (2.46 to 2.69 Å) bonds per nm², for the two new faces together.", "The slab is bare and stoichiometric. A learned potential (PET-OMat) chose its cut and starting positions, from which r²SCAN relaxed it, with its middle held. A reconstruction may have been missed.", "The values leave out spin–orbit coupling.", "The remaining notes are on the crystal's structure and ground state.", "In a wide-gap oxide of Ti, V, Nb, Ta, Mo or W, the gap in r²SCAN is typically 0 to 15% below the measured edge of absorption, by our tests."], "structure": {"cell": {"a": 7.048, "b": 7.291, "c": 7.305, "alpha": 70.41, "beta": 83.42, "gamma": 84.98}, "sites": [["La", "2i", 0.124, 0.4123, 0.2708], ["La", "2i", 0.3427, 0.8486, 0.7419], ["W", "2i", 0.222, 0.9384, 0.2711], ["W", "2i", 0.3435, 0.3543, 0.7972], ["O", "2i", 0.0091, 0.0956, 0.2287], ["O", "2i", 0.1582, 0.7458, 0.4908], ["O", "2i", 0.1545, 0.3539, 0.6502], ["O", "2i", 0.1818, 0.5282, 0.9039], ["O", "2i", 0.2275, 0.818, 0.0887], ["O", "2i", 0.3127, 0.0899, 0.4167], ["O", "2i", 0.3565, 0.1971, 0.0545], ["O", "2i", 0.4787, 0.4649, 0.2919], ["O", "2i", 0.4873, 0.1543, 0.7233]], "relaxed_in": "r²SCAN", "starting_structure": "a measured one from the Crystallography Open Database", "slab": {"atoms": 78, "thickness_A": 20.6, "surface_cell": {"a": 7.05, "b": 7.29, "gamma": 85.0}}}, "values": {"surface_energy_J_per_m2": 0.63, "ionisation_energy_eV": 7.44, "electron_affinity_eV": 3.96, "ionisation_energy_hse06_eV": 8.18, "electron_affinity_hse06_eV": 3.68, "gap_at_face_eV": 3.47, "tensile_surface_stress_averaged_over_directions_N_per_m": 1.1, "outer_atoms_move_out_from_slab_middle_A": {"O": 0.06}}, "ground_state": {"method": "r²SCAN", "program": "dft", "energy_above_hull_meV_per_atom": 0, "magnetic_order": "none"}, "run_times": {"this_property": ["The learned potential PET-OMat, first guess at the structure, which DFT may not use (26 atoms): 11 s on 4 vCPUs (Intel Xeon).", "The learned potential PET-OMat, screening and relaxations of candidate slabs, 5 runs: from 3.2 min (at most 128 atoms, 1 face) to 19 min (at most 128 atoms, 14 faces) on 16 vCPUs, summing to 35 min.", "r²SCAN relaxation in a fixed cell, 10 runs (9 k-points, cell with vacuum): from 3.0 min (52 atoms, 13 steps) to 12 min (78 atoms, 12 steps) on 16 vCPUs, summing to 68 min.", "r²SCAN single point, 18 runs: from 5 s (26 atoms, 36 k-points) to 72 s (78 atoms, 9 k-points, cell with vacuum) on 16 vCPUs, summing to 8.8 min.", "r²SCAN single point with band energies, 5 runs (78 atoms, 9 k-points, bands at 20 k-points, cell with vacuum): 2.1 to 4.7 min each on 16 vCPUs, summing to 14 min.", "r²SCAN single point with band energies (26 atoms, 3×3×3 k-mesh, bands at 1 k-point): 19 s on 4 vCPUs (AMD EPYC).", "HSE06 single point with band energies (26 atoms, 3×3×3 k-mesh, bands at 1 k-point): 3.2 min on 16 vCPUs (Intel Xeon).", "HSE06 single point, 5 runs (52 atoms, 4 k-points, cell with vacuum): 15 to 30 min each on 16 vCPUs, summing to 1.8 h.", "Together these used 63 vCPU-hours.", "These runs were for 5 cuts of its faces together."]}}